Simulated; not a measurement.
{"formula": "Ti2FePtSb2", "space_group": "I-42d", "property": "Seebeck coefficient against doping and temperature", "of": {"carriers": "electrons"}, "method": {"name": "Boltzmann equation at a constant relaxation time, on r²SCAN's bands with spin–orbit coupling", "program": "The DFT code and BoltzTraP2 26.3.1", "known_error": "In our tests on 18 doped crystals with gaps under 1 eV in r²SCAN, it missed 76 measured coefficients by 24 μV/K in the median, and nine in ten by under 100."}, "notes": ["BoltzTraP2 interpolated the bands from 119 k-points that symmetry leaves distinct, and misses further points near the edges by about 3 meV.", "In an intermetallic compound of a transition metal, HSE06 can make the gap far too wide.", "Each mass is that of one parabolic band with as many electrons and the same conductivity or Seebeck coefficient. Those are of the electrons alone, and count the undoped crystal's own among them.", "The values without an axis are for grains of all orientations side by side.", "While one sign of carrier conducts, the coefficient depends on how the relaxation time changes with energy, and not on its length. The second set of values has scattering in proportion to the density of states, which in doped crystals missed measurements by more, nearly always falling short, and sometimes had the wrong sign.", "Doping only moves the Fermi level in the static crystal's bands, which is crude at 10²¹ per cm³. Phonon drag and polarons are left out, and whether the crystal can be so doped or so heated isn't calculated."], "caution": "Some of these results are doubtful; see the notes after them.", "structure": {"cell": {"a": 6.056, "c": 11.966}, "sites": [["Ti", "8d", 0.2374, 0.25, 0.125], ["Fe", "4a", 0, 0, 0], ["Pt", "4b", 0, 0, 0.5], ["Sb", "8d", 0.769, 0.25, 0.125]], "relaxed_in": "r²SCAN", "starting_structure": "a calculated one from the Open Quantum Materials Database"}, "values": {"net_doping_per_cm3": [1e+18, 1e+19, 1e+20, 1e+21], "seebeck_coefficient_microvolt_per_K": {"300 K": [-556, -360, -175, -65], "600 K": [-682, -484, -292, -142], "900 K": [-227, -546, -382, -206]}, "seebeck_coefficient_with_scattering_by_density_of_states_microvolt_per_K": {"300 K": [-480, -287, -116, 36], "600 K": [-593, -395, -202, -28], "900 K": [-440, -464, -276, -90]}, "seebeck_coefficient_by_axis_microvolt_per_K": {"a": {"300 K": [-556, -360, -177, -73], "600 K": [-689, -492, -300, -151], "900 K": [-172, -548, -389, -212]}, "c": {"300 K": [-556, -358, -170, -46], "600 K": [-665, -468, -275, -119], "900 K": [-398, -541, -363, -187]}}, "conductivity_over_relaxation_time_1e18_per_ohm_m_s": {"300 K": [0.034, 0.34, 3.2, 18], "600 K": [0.02, 0.2, 1.9, 13], "900 K": [0.036, 0.12, 1.1, 9.2]}, "conductivity_over_relaxation_time_by_axis_1e18_per_ohm_m_s": {"a": {"300 K": [0.034, 0.34, 3.2, 19], "600 K": [0.021, 0.21, 2.0, 14], "900 K": [0.04, 0.13, 1.2, 10]}, "c": {"300 K": [0.034, 0.34, 3.2, 16], "600 K": [0.019, 0.19, 1.8, 11], "900 K": [0.026, 0.1, 0.95, 7.4]}}, "undoped_seebeck_coefficient_microvolt_per_K": {"600 K": -210, "900 K": -20}, "undoped_seebeck_coefficient_with_scattering_by_density_of_states_microvolt_per_K": {"600 K": -609, "900 K": -347}, "undoped_seebeck_coefficient_by_axis_microvolt_per_K": {"a": {"600 K": -112, "900 K": 43}, "c": {"600 K": -500, "900 K": -242}}, "undoped_conductivity_over_relaxation_time_1e18_per_ohm_m_s": {"600 K": 0.0007, "900 K": 0.033}, "undoped_conductivity_over_relaxation_time_by_axis_1e18_per_ohm_m_s": {"a": {"600 K": 0.00079, "900 K": 0.039}, "c": {"600 K": 0.00054, "900 K": 0.022}}, "undoped_carriers_of_each_sign_per_cm3": {"600 K": 2.1e+16, "900 K": 1.5e+18}, "fermi_level_above_the_conduction_band_bottom_eV": {"300 K": [-0.1, -0.04, 0.04, 0.16], "600 K": [-0.28, -0.16, -0.04, 0.11], "900 K": [-0.45, -0.33, -0.15, 0.04]}, "conductivity_mass_in_electron_masses": {"300 K": [0.83, 0.84, 0.88, 1.6], "600 K": [1.4, 1.4, 1.5, 2.1], "900 K": [2.4, 2.4, 2.5, 3.1]}, "seebeck_mass_in_electron_masses": {"300 K": [1.6, 1.6, 1.7, 2.2], "600 K": [2.2, 2.2, 2.2, 2.8], "900 K": [3.0, 3.0, 3.0, 3.4]}, "highest_power_factor_over_relaxation_time_1e10_W_per_m_K2_s": {"300 K": 10, "600 K": 26, "900 K": 39}, "doping_at_that_power_factor_per_cm3": {"300 K": 1e+20, "600 K": 1e+21, "900 K": 1e+21}, "seebeck_coefficient_at_that_power_factor_microvolt_per_K": {"300 K": -153, "600 K": -142, "900 K": -206}, "gap_of_these_bands_eV": 1.0}, "ground_state": {"method": "r²SCAN", "program": "dft", "energy_above_hull_meV_per_atom": 0, "magnetic_order": "none"}, "notes_on_the_results": {"notes": ["The undoped crystal's own electrons and holes change the coefficient by 10 μV/K or more up to 10¹⁹ per cm³ at 900 K, and the second set's often at heavier doping and lower temperature too. Those values hang on the gap, and on giving electrons and holes the same relaxation time. HSE06 gives these bands a gap of 1.55 eV.", "The bands have a gap of 1.00 eV, against a gap of 1.05 eV without spin–orbit coupling.", "Within 0.3 eV of their bottom, the conduction bands have minima at Γ (one valley), at the zone-boundary point k = (0, 0, 1) (one valley, shared by 2 bands, 0.01 eV higher), at the zone-boundary point k = (0, 0, 1) (one valley, shared by 2 bands, 0.16 eV higher) and at Γ (one valley, 0.21 eV higher). Here k is in the reciprocal axes of the conventional cell. Valleys with a barrier of under 15 meV between them count as one.", "The undoped values hang on the gap, and the coefficient above all on the assumption that electrons and holes have the same relaxation time. At 600 K they hold only for a perfect crystal, since a real one's defects can outnumber so few carriers. At 300 K the gap is too wide for the sums to give them.", "The highest power factor is sought among the dopings of 10¹⁷ to 10²¹ per cm³ that give the coefficient the carriers' own sign, and leave the Fermi level within 0.5 eV of the gap. At 600 and 900 K it is still rising at one of those limits.", "The remaining notes are on the crystal's structure and ground state.", "Without spin–orbit coupling, a narrow gap in r²SCAN of a compound of Sb, Te, Hg or Tl can be too wide as well as too narrow."]}, "run_times": {"this_property": ["r²SCAN+SOC single point with band energies, 3 runs (12 atoms, 75 k-points): from 18 s (bands at 19 k-points) to 65 s (bands at 109 k-points) on 16 vCPUs, summing to 1.8 min.", "BoltzTraP2, band interpolation and Boltzmann transport (12 atoms, 44 bands, 119 irreducible k-points): 13 s on 4 vCPUs (Intel Xeon).", "BoltzTraP2, band interpolation and search for valleys (12 atoms, 44 bands, 119 irreducible k-points): 4 s on 4 vCPUs (Intel Xeon).", "Together these used 30 vCPU-minutes."]}}